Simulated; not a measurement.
{"step": "HCN* → CH* + N*", "face": "HfSi(210)", "about": "Part of a network of reactions for the thermal atomic layer deposition of HfSi on itself. The slab was cut from the crystal at rev-vdW-DF2's lattice (a = 6.878, b = 3.778, c = 5.234 Å), and is 6.0 Å thick, with its lowest 42% of atoms held and Si outermost. In rev-vdW-DF2 it had the lowest surface energy of 39 endings of 9 low-index faces that aren't polar, each in its smallest cell, at chemical potentials midway between those of the film's equilibria with its two neighbouring solids. In rev-vdW-DF2's tests of this slab with Cl, CO and an adatom, a finer k-mesh than the energies' moved an energy of adsorption by up to 0.004 eV (0.2%), a wider cell (where the site was the same) by 0.009 eV (0.5%), and more held layers by 0.07 eV (4.1%), where the percentages are of those energies' mean size.", "method": "Plane-wave PAW DFT in our DFT code. rev-vdW-DF2 made the structures and vibrations, from starts that learned potentials proposed, and r²SCAN+rVV10, optB88-vdW and RPBE are single points on those structures. optB88-vdW is close kin to rev-vdW-DF2, so their agreement shows little, and RPBE has no dispersion, so it binds large fragments too weakly. A star marks what is adsorbed. Each fragment is alone in its cell on a clean face, where a film that grows is crowded and rough. Energies are electronic, with no zero-point energy unless they say so. The slab is Hf24Si24, with its lowest 20 atoms held, in a cell of 1.07 nm² by 22.5 Å, with a dipole correction. Its k-mesh is 2×2 shifted for structures and 3×3 for energies, which are extrapolated from a Gaussian smearing of 0.2 eV. Each energy had a search for lower electronic states. rev-vdW-DF2's also tested for a magnet, and the other methods have spin only where it found one. Wavenumbers are with the slab held still, so by the reduced mass the stretch of a bond to one of its atoms is too low, by up to about half where that atom is much the lighter. Reactants and products are each at their lowest found, and apart, from runs that aren't among those timed here. Free molecules and solids were relaxed in rev-vdW-DF2 too, in cells and meshes of their own, and each method has one cutoff for them and the slab. Atoms count as bonded within 1.22 times the sum of their covalent radii plus 0.1 Å, and hollows of different stacking aren't told apart.", "search": "The learned potential PET-MAD began 18 scans and 40 guesses with the bonds half made, and refined the lowest, which it also tried at 24 other places. Another learned potential climbed from 32 copies of the lowest tops. DFT tried 2 of the lowest paths, and a lower one may exist. Moves between sites and conformers are taken to be faster than the step. One calculator jumped between all these structures, which is the likely cause of any warning on its trajectory's energy.", "known_errors": ["Against 15 barriers of small molecules on Ru, Rh, Ir and NiAl, derived from measurements (three are those of functionals that match molecular beams, one of them RPBE), the mean absolute error was 0.41 eV (46% of the mean size) in rev-vdW-DF2, 0.50 (55%) in r²SCAN+rVV10, 0.35 (39%) in optB88-vdW and 0.16 (18%) in RPBE. On average rev-vdW-DF2 put the 7 from the gas 0.56 eV (77%) too low, the 5 splittings on the surface 0.29 eV (31%) too low and the 3 recombinations 0.28 eV (22%) too high. In rev-vdW-DF2, 29 differences between them of over 0.2 eV (0.87 on average) were 58% off, and 86% had the right sign. So rev-vdW-DF2 missed our pass mark (0.2 eV and 25%, with differences under 50% off and 85% right in sign). RPBE met it. Trends between faces are barely tested. No measured case had a halogen, a precursor or a large ligand, or was on Mo or a silicide.", "A random 162 steps were searched again on PET-MAD alone, about three times as hard and from another seed. In rev-vdW-DF2 its top was over 0.1 eV lower (about 14% of a typical barrier) in 24, and that much higher in 11. Only 10 of the lower ones were converged saddles that lead to the products, and those were at most 0.5 eV lower.", "As a test of the program alone, VASP made r²SCAN+rVV10 single points on the same structures for 1099 steps of smaller fragments without spin. Its barriers differed from our DFT code's by a mean 0.004 eV (0.6% of their mean size), and by at most 0.03."], "outcome": "The top is a saddle that was converged on DFT's forces, with a negative curvature along its mode. DFT relaxations from its two sides gave the structures before and after it. Those could stop at 0.05 eV/Å, so either may be a shelf and no true minimum.", "top_above_the_reactants_eV": {"rev-vdW-DF2": 0.77, "r²SCAN+rVV10": 0.84, "optB88-vdW": 0.7, "RPBE": 0.79, "range": "0.14 eV, 18% of their mean size (0.14 eV without RPBE)"}, "top_above_the_free_molecule_eV": {"rev-vdW-DF2": -1.01, "r²SCAN+rVV10": -1.1, "optB88-vdW": -0.98, "RPBE": -0.18, "range": "0.92 eV, 113% of their mean size (0.12 eV without RPBE)", "signs": "agree"}, "reaction_energy_eV": {"rev-vdW-DF2": -0.86, "r²SCAN+rVV10": -0.93, "optB88-vdW": -0.98, "RPBE": -0.84, "range": "0.14 eV, 16% of their mean size (0.12 eV without RPBE)", "signs": "agree"}, "rates": {"about": "By transition-state theory, at kT/h over the highest in free energy of the top and the two sides, with no tunnelling, diffusion or count of equivalent paths. Where two fragments meet, a constant is per site, and is to be multiplied by both coverages. The adsorbate's atoms vibrate harmonically on a rigid slab, with imaginary modes and those under 50 cm⁻¹ raised to that, which understates the entropy of what is loosely bound.", "°C": [200, 300, 400], "forward": {"rev-vdW-DF2_zero_point_change_to_the_top_eV": -0.05, "rev-vdW-DF2_prefactor_over_the_top_at_300_°C_per_s": "8.7e+12", "log10_rate_constant_per_s": {"rev-vdW-DF2": [5.2, 6.6, 7.6], "r²SCAN+rVV10": [4.5, 6.0, 7.1], "optB88-vdW": [5.9, 7.2, 8.1], "RPBE": [5.1, 6.5, 7.5], "range": [1.4, 1.2, 1.0], "range_without_RPBE": [1.4, 1.2, 1.0]}}, "backward": {"rev-vdW-DF2_zero_point_change_to_the_top_eV": -0.01, "rev-vdW-DF2_prefactor_over_the_top_at_300_°C_per_s": "7.9e+12", "log10_rate_constant_per_s": {"rev-vdW-DF2": [-4.4, -1.4, 0.8], "r²SCAN+rVV10": [-5.8, -2.5, -0.2], "optB88-vdW": [-4.9, -1.8, 0.4], "RPBE": [-4.3, -1.3, 0.8], "range": [1.5, 1.2, 1.0], "range_without_RPBE": [1.4, 1.1, 1.0]}}, "from_the_gas": {"about": "Of an ideal gas that is trapped at every collision, and then either leaves or takes this step, on 15 sites a nm².", "collisions_per_site_and_s_at_10_Pa": [16000.0, 14000.0, 13000.0], "log10_chance_per_collision": {"rev-vdW-DF2": [0.0, 0.0, 0.0], "r²SCAN+rVV10": [0.0, 0.0, 0.0], "optB88-vdW": [0.0, 0.0, 0.0], "RPBE": [-2.2, -2.5, -2.7], "range": [2.2, 2.5, 2.7], "range_without_RPBE": [0.0, 0.0, 0.0]}}}, "in_rev-vdW-DF2": {"apart": {"HCN*": "C to 2 Hf and 1 Si; N to 2 Hf and 1 Si", "CH*": "C to 2 Hf and 1 Si", "N*": "N to 2 Hf and 1 Si"}, "along_the_path": {"before": {"eV_against_the_top_on_the_structures_mesh": -0.77, "parting_C1–N3_Å": 1.44, "bonded": "C to 2 Hf and 1 Si; N to 2 Hf and 1 Si"}, "top": {"eV_against_the_top_on_the_structures_mesh": 0.0, "parting_C1–N3_Å": 2.03, "bonded": "C to 2 Hf and 1 Si; N to 2 Hf and 1 Si"}, "after": {"eV_against_the_top_on_the_structures_mesh": -0.43, "parting_C1–N3_Å": 2.63, "bonded": "C to 1 Hf and 1 Si; N to 2 Hf and 1 Si"}}, "at_the_top": {"bonds_to_the_slab_Å": {"C1–Si(s)": [1.87], "C1–Hf(s)": [2.18, 2.6], "N3–Si(s)": [1.91], "N3–Hf(s)": [2.06, 2.08]}, "own_bonds_Å": {"C1–H2": 1.09}, "bader_charge_e": -2.57, "bader_charges_e": {"C1": -1.19, "H2": 0.08, "N3": -1.47}, "work_function_eV": {"clean": 4.4, "with_it": 4.45}, "d_band_centre_of_the_bonded_atoms_when_clean_eV": 1.4, "largest_move_of_a_slab_atom_Å": 0.39, "wavenumbers_cm-1": "476i 303 371 458 503 556 723 855 3057", "structure_Å": "C1 0.00 0.00 1.07; H2 -0.09 -0.20 2.14; N3 -1.79 -0.87 0.68; Hf(s) -0.59 -1.82 -0.69; Hf(s) 1.50 0.60 -0.40; Si(s) -1.35 0.91 0.16; Hf(s) -3.55 -0.54 -0.38"}}, "notes": ["No barrier was sought between the gas and its adsorbed state."], "run_times": ["a search for a fragment's poses with the learned potential PET-MAD (51 atoms): 107 s on 16 vCPUs (AMD EPYC).", "a search for a step's saddles with the learned potential PET-MAD (51 atoms): 293 s on 16 vCPUs (Intel Xeon).", "rev-vdW-DF2 search for a saddle and its ends in our DFT code, with the learned potential PET-MAD choosing the steps (51 atoms): 380 s on 16 vCPUs (AMD EPYC).", "rev-vdW-DF2 relaxation of a slab in our DFT code (48 atoms): 69 s on 16 vCPUs (Intel Xeon).", "rev-vdW-DF2 single point on a slab in our DFT code, with a search for lower electronic states, 3 runs (48 to 51 atoms): 25 to 248 s each on 16 vCPUs (AMD EPYC, Intel Xeon).", "r²SCAN+rVV10 single point on a slab in our DFT code, with a search for lower electronic states, 2 runs (48 to 51 atoms): 90 to 152 s each on 16 vCPUs (AMD EPYC).", "optB88-vdW single point on a slab in our DFT code, with a search for lower electronic states, 2 runs (48 to 51 atoms): 50 to 55 s each on 16 vCPUs (AMD EPYC).", "RPBE single point on a slab in our DFT code, with a search for lower electronic states, 2 runs (48 to 51 atoms): 24 to 43 s each on 16 vCPUs (AMD EPYC).", "searches for saddles and their ends with a learned potential, and not DFT (51 atoms): 4 s on one shared H100.", "rev-vdW-DF2 force constants of an adsorbate by finite differences in our DFT code (51 atoms): 248 s on 16 vCPUs (AMD EPYC)."]}